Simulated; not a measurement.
{"formula": "RbSnIO6", "space_group": "P6_322", "property": "spin–orbit splittings at the band edges", "method": {"name": "r²SCAN with spin–orbit coupling", "program": "dft", "known_error": "In our tests on 11 semiconductors with no atom heavier than tellurium, r²SCAN's split-off energies were typically 5% under the measured ones (in Carrier and Wei, arXiv:cond-mat/0403409), while its gaps are usually too narrow, and its spin splittings have had only one test against measurement (Sakano et al., arXiv:1205.3005)."}, "notes": ["The bands, and so the gap, were made self-consistent with spin–orbit coupling, with no atom moved.", "The remaining notes are on the crystal's structure and ground state.", "The gap in r²SCAN is typically 20 to 30% too narrow, by our tests."], "values": {"r²SCAN_gap_without_the_coupling_eV": 3.07, "r²SCAN_gap_with_the_coupling_eV": 3.07, "valence_top_at": "K", "conduction_bottom_at": "Γ", "valence_spin_splitting_meV": 0, "conduction_spin_splitting_meV": 0, "conduction_spin_splitting_coefficient_α_eV_Å": "under 0.05"}, "structure": {"cell": {"a": 5.306, "c": 12.652}, "sites": [["Rb", "2a", 0, 0, 0], ["Sn", "2c", "1/3", "2/3", 0.25], ["I", "2d", "1/3", "2/3", 0.75], ["O", "12i", 0.0254, 0.3944, 0.8364]], "relaxed_in": "r²SCAN", "starting_structure": "a calculated one from the Materials Project"}, "ground_state": {"method": "r²SCAN", "program": "dft", "energy_above_hull_meV_per_atom": 38, "magnetic_order": "none"}, "notes_on_the_results": {"notes": ["Without the coupling, neither edge is a threefold level that lies clear of the other bands, so no split-off energy is given.", "Spins at the valence edge: the band's two branches lie within 1 meV of each other. The edge is a valley away from the k-points at which time reversal makes them meet, so it has no linear coefficient.", "Spins at the conduction edge: the band's two branches lie within 1 meV of each other. Near Γ they have no splitting that is linear in k, or one with a coefficient under 0.05 eV Å."]}, "run_times": {"this_property": ["r²SCAN+SOC single point with band energies (18 atoms, 50 k-points, with a search for the band edges over many further k-points): 56 s on 16 vCPUs (AMD EPYC)."]}}